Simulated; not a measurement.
{"formula": "Cu2GeS3", "space_group": "Cmc2_1", "property": "spontaneous polarisation and its reversal", "method": {"name": "r²SCAN, by the Berry phase along a path from a relaxed non-polar structure, at 0 K", "program": "The DFT code, with our own scripts for that structure, the path, the branch and the barrier", "known_error": "No measurement tests this route's polarisation, but those of 22 ferroelectric phases were typically 28% from the measured ones in our tests."}, "notes": ["The polarisation by this route is the change from the reference, a non-polar structure halfway to the reversed crystal, on the one branch that the Berry phase follows over 7 points of a path from there to the crystal, which are interpolated and not relaxed. It is the charge that this route carries, and one that moves other atoms, or turns whole molecules, can give another size or the opposite sign.", "The reference was relaxed with its symmetry held, and is given with its own axes, origin and order of sites.", "The shifts of the crystal's sites run from the reference to the crystal, and are measured from the mean of the S atoms.", "The reference is the top of the path. Another route could be easier.", "The ideal field comes from the path's steepest slope of the energy against the polarisation, with the whole crystal turning over at once. Real crystals switch at far lower fields, by moving the walls between domains, if they don't break down first.", "The search went on to far references, which take a large shear, or a shift of over 1.2 Å for some atom or 0.56 Å as a root mean square.", "Of five far references that were found, DFT was given only the two that a learned potential, PET-OMat, chose after relaxing each itself. No value here is the potential's.", "References were sought only in the crystal's primitive cell. An antipolar order that needs a larger cell wasn't tried, and could lie far lower, even below the crystal.", "The remaining notes are on the crystal's structure and ground state.", "r²SCAN puts Cu's and Ag's filled d levels too high, so such a compound's gap is typically 0.6 to 1.1 eV too narrow, and can close."], "caution": "Some of these results are doubtful; see the notes after them.", "structure": {"cell": {"a": 11.091, "b": 6.436, "c": 6.15}, "sites": [["Cu", "8b", 0.1643, 0.1651, 0], ["Ge", "4a", 0, 0.3259, 0.476], ["S", "4a", 0, 0.333, 0.8579], ["S", "8b", 0.1668, 0.1692, 0.3702]], "relaxed_in": "r²SCAN", "starting_structure": "a calculated one from the Open Quantum Materials Database"}, "values": {"spontaneous_polarisation_μC_per_cm2": null, "switching_barrier_upper_bound_meV_per_atom": 174, "polar_well_depth_upper_bound_meV_per_atom": 174, "ideal_switching_field_upper_bound_MV_per_cm": 35.3, "polarisation_by_this_route_μC_per_cm2": 61.4, "its_components_along_the_axes_μC_per_cm2": {"c": 61.4}, "quanta_between_branches_μC_per_cm2": {"c": 44.9}, "shifts_along_the_polarisation_Å": {"Cu": 0.82, "Ge": 0.68, "S1": -0.05, "S2": 0.03}, "reference_band_gap_eV": 0.89, "reference_energy_above_the_crystal_meV_per_atom": 174, "reference_structure": {"space_group": "Cmcm", "cell": {"a": 11.37, "b": 6.579, "c": 6.595}, "sites": [["Cu", "8g", 0.1673, 0.1655, 0.25], ["Ge", "4c", 0, 0.6692, 0.25], ["S", "4c", 0, 0.3366, 0.25], ["S", "8g", 0.1651, 0.8319, 0.25]]}}, "ground_state": {"method": "r²SCAN", "program": "dft", "energy_above_hull_meV_per_atom": 16, "magnetic_order": "none"}, "notes_on_the_results": {"notes": ["The polarisation is given as this route's and not as the crystal's, since the route breaks covalent bonds of Ge and S, and so doesn't show that a field could reverse the crystal.", "The path has a gap at every point that was calculated.", "A far one, in space group I4/mmm, lies 238 meV per atom above the crystal. It gives no polarisation, since it has no gap, or one under 0.15 eV, in r²SCAN (whose gaps are usually too narrow).", "The remaining notes are on the crystal's structure and ground state.", "Another structure of this formula, one from the Materials Project in space group Cc, lies 7 meV per atom below the crystal."]}, "run_times": {"this_property": ["r²SCAN relaxation, 8 runs (12 atoms): from 7 s (96 k-points, 2 steps) to 18 s (96 k-points, 13 steps) on 16 vCPUs (AMD EPYC), summing to 1.7 min.", "r²SCAN single point with band energies (12 atoms, 96 k-points, bands at 100 k-points): 8 s on 16 vCPUs (AMD EPYC).", "r²SCAN single point with band energies (12 atoms, 96 k-points, bands at 12 k-points): 12 s on 4 vCPUs (AMD EPYC).", "r²SCAN single point with Berry-phase polarisation, 7 runs (12 atoms, 252 k-points): 21 to 29 s each on 4 vCPUs (AMD EPYC), summing to 2.9 min.", "The learned potential PET-OMat, screening of polarisation-switching paths (12 atoms, 5 paths): 32 s on 4 vCPUs (AMD EPYC).", "r²SCAN single point (12 atoms, 480 k-points): 24 s on 4 vCPUs (AMD EPYC).", "r²SCAN single point (12 atoms, 420 k-points): 13 s on 16 vCPUs (AMD EPYC).", "Together these used 49 vCPU-minutes."]}}